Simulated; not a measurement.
{"formula": "TaNbGe2As2", "space_group": "P4mm", "property": "orbital make-up of the electronic states", "method": {"name": "r²SCAN, with Löwdin's projections of the states", "program": "our DFT code", "known_error": "In our tests on 61 crystals, our DFT code and VASP agreed within 0.05 eV on a centre and 1 point on a share nine times in ten, but another choice of orbitals often changes a share by 10 to 60% of itself, and typically moves a centre by 0.1 eV, or by 0.3 for an early metal's d and 0.7 for a metal's p."}, "notes": ["Our DFT code projects the states on free atoms' orbitals, made orthogonal by Löwdin's method, and our own script averages over energy, so counts and shares are approximate.", "A shell's centre is the mean energy of the middle 80% of its filled states, over all its element's atoms, and its marks are the means around their 10% and 90% points. Its count includes its share of the bonds, so a formally empty shell has one too.", "Energies are from the Fermi level, and states are counted down to −17 eV. A shell may have gaps between its marks, so its centre is a mean and needn't be a level. Weight in a distant band can pull a mark far out, and the centre too.", "Densities of states are of both spins, and are converged to about 5%, except beside narrow peaks and in dips. Those at the Fermi level are averaged over about 0.1 eV, so beside a steep edge they take in its tail.", "The rest of the states lies in shells that aren't named, such as most elements' outer s, or in no orbital, as between the atoms. Most metals' empty p shells aren't projected on, so their neighbours' counts and shares take in part of that weight.", "These states are calculated without spin–orbit coupling, which would split Ta 5d."], "structure": {"cell": {"a": 3.587, "c": 7.914}, "sites": [["Ta", "1a", 0, 0, 0], ["Nb", "1b", 0.5, 0.5, 0.4762], ["Ge", "2c", 0.5, 0, 0.7387], ["As", "1a", 0, 0, 0.347], ["As", "1b", 0.5, 0.5, 0.1277]], "relaxed_in": "r²SCAN", "starting_structure": "a calculated one from the Open Quantum Materials Database"}, "values": {"filled_shells": {"Ta 5d": {"electrons_per_atom": 4.1, "centre_eV": -3.21, "lower_mark_eV": null, "upper_mark_eV": -1.0}, "Nb 4d": {"electrons_per_atom": 4.3, "centre_eV": -3.04, "lower_mark_eV": -8.0, "upper_mark_eV": -0.9}, "Ge 4s": {"electrons_per_atom": 1.2, "centre_eV": -9.74, "lower_mark_eV": -13.2, "upper_mark_eV": -4.6}, "Ge 4p": {"electrons_per_atom": 2.7, "centre_eV": null, "lower_mark_eV": null, "upper_mark_eV": -1.9}, "As 4s": {"electrons_per_atom": 1.6, "centre_eV": -11.54, "lower_mark_eV": -13.2, "upper_mark_eV": -7.8}, "As 4p": {"electrons_per_atom": 3.5, "centre_eV": -3.78, "lower_mark_eV": -6.7, "upper_mark_eV": -1.7}}, "states_at_the_fermi_level_per_eV_per_atom": 0.29, "mean_states_per_eV_per_atom_in_ranges_from_the_fermi_level": {"−1.5 to 0 eV": 0.27, "−0.3 to 0 eV": 0.28, "0 to 0.3 eV": 0.26, "0 to 1.5 eV": 0.37}, "shares_at_the_fermi_level_percent": {"Nb 4d": 35, "Ta 5d": 28, "As 4p": 19, "Ge 4p": 11, "Ge 4s": 2, "As 4s": 1, "the rest": 4}, "states_at_the_fermi_level_per_eV_per_atom_of_its_element": {"Ta 5d": 0.49, "Nb 4d": 0.6, "Ge 4s": 0.016, "Ge 4p": 0.093, "As 4s": 0.012, "As 4p": 0.17}}, "ground_state": {"method": "r²SCAN", "program": "our DFT code", "energy_above_hull_meV_per_atom": 28, "magnetic_order": "none"}, "notes_on_the_results": {"notes": ["Part of Ge 4p lies far down, among the s bands, which pull its lower mark down to −10.5 eV, and can pull its centre too, which comes out at −4.67 eV, so neither is given as a value.", "Part of Ta 5d lies far down, among the s bands, which pull its lower mark down to −8.4 eV, so that isn't given as a value.", "Within 1.5 eV of the Fermi level the density of states, per eV and atom and averaged over about 0.1 eV, is highest (0.97) at the upper end of that range. Within 1.5 eV of the Fermi level it is lowest (0.19) at +0.35 eV."]}, "run_times": {"this_property": ["Our DFT code, r²SCAN single point with density of states (6 atoms, 500 k-points, 2,916-point k-mesh for the density of states): 59 s on 4 vCPUs (AMD EPYC)."]}}